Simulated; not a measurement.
{"formula": "C2H6K3O8P", "space_group": "P-1", "property": "band gap under pressure", "method": {"name": "r²SCAN+rVV10, from cells of slightly less and more volume with the shape and atoms relaxed, at 0 K", "program": "dft", "known_error": "In our tests of r²SCAN on nine mostly stiff crystals without moments, the gap's dE/d ln V was on average 1.0 eV from the measured one and its dE/dP 7 meV per GPa, though a soft crystal's error per GPa can be many times that."}, "notes": ["The remaining notes are on the crystal's structure and ground state.", "The gap in r²SCAN+rVV10 is typically 20 to 30% too narrow, by our tests."], "values": {"gap_slope_with_pressure_meV_per_GPa": 95.9, "gap_slope_with_log_volume_eV": -2.82, "least_direct_gap_slope_with_log_volume_eV": -2.95, "hydrostatic_bulk_modulus_GPa": 29.4}, "structure": {"cell": {"a": 7.179, "b": 7.369, "c": 9.238, "alpha": 86.38, "beta": 79.73, "gamma": 81.03}, "sites": [["K", "2i", 0.0545, 0.1338, 0.1643], ["K", "2i", 0.2937, 0.4645, 0.7727], ["K", "2i", 0.4179, 0.9995, 0.794], ["H", "2i", 0.0565, 0.8789, 0.4227], ["H", "2i", 0.1119, 0.6383, 0.4291], ["H", "2i", 0.227, 0.3333, 0.325], ["H", "2i", 0.3093, 0.3494, 0.0725], ["H", "2i", 0.3467, 0.2299, 0.4411], ["H", "2i", 0.4735, 0.7219, 0.9885], ["C", "2i", 0.1734, 0.7653, 0.3967], ["C", "2i", 0.3234, 0.7744, 0.4926], ["P", "2i", 0.1282, 0.6881, 0.1341], ["O", "2i", 0.0673, 0.1957, 0.8472], ["O", "2i", 0.1205, 0.4867, 0.1806], ["O", "2i", 0.2475, 0.7164, 0.983], ["O", "2i", 0.2519, 0.768, 0.2436], ["O", "2i", 0.2593, 0.7916, 0.6275], ["O", "2i", 0.2658, 0.2127, 0.3689], ["O", "2i", 0.3941, 0.2532, 0.0132], ["O", "2i", 0.4973, 0.7589, 0.4339]], "relaxed_in": "r²SCAN+rVV10", "starting_structure": "a measured one from the Crystallography Open Database"}, "ground_state": {"method": "r²SCAN+rVV10", "program": "dft", "energy_above_hull_meV_per_atom": 66, "band_gap_eV": 5.41, "magnetic_order": "none"}, "notes_on_the_results": {"notes": ["With 2% less and more volume (steps of 0.02 in ln V), and the shape and atoms relaxed, the pressure changes by +0.61 and −0.57 GPa, which is a bulk modulus of 29.4 GPa. Each 1% of volume changes a by 0.39%, b by 0.37% and c by 0.22%, and the angles too.", "The r²SCAN+rVV10 gap changes by +53 meV when squeezed and by −60 meV when stretched, so dE/d ln V is −2.82 eV and dE/dP is 95.9 meV per GPa.", "The least direct gap changes by +57 meV when squeezed and by −62 meV when stretched, so its dE/d ln V is −2.95 eV and its dE/dP is 100.5 meV per GPa."]}, "run_times": {"this_property": ["r²SCAN+rVV10 relaxation in a fixed cell, 11 runs (40 atoms, 90 k-points): from 39 s (4 steps) to 96 s (10 steps) on 16 vCPUs, summing to 12 min.", "r²SCAN+rVV10 single point with band energies, 3 runs (40 atoms, 24 k-points, bands at 53 k-points): 16 to 18 s each on 16 vCPUs (AMD EPYC), summing to 52 s.", "Together these used 3.4 vCPU-hours."]}}